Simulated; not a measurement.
{"formula": "CsF", "space_group": "Fm-3m", "property": "the thermal expansion, the Grüneisen parameter, and the volume and bulk modulus when warm", "method": {"name": "quasi-harmonic phonons, starting from the crystal as relaxed in r²SCAN", "program": "The DFT code; the learned potential PET-OMAD; the learned potential PET-MAD; the learned potential PET-OMat", "settings": {"functional": "PBEsol", "axes": false}, "run_in": "PBEsol", "by_quantity": ["bulk modulus: PBEsol, Reuss's bound at 300 K, on the crystal relaxed again in that", "Grüneisen parameter, linear thermal expansion: PBEsol, quasi-harmonic to first order, at 300 K, on the crystal relaxed again in that", "heat capacity: PBEsol, quasi-harmonic to first order, at constant pressure, with the electrons' part, if any, at 300 K, on the crystal relaxed again in that"], "in_general": "Phonons at a few wavevectors are calculated with the crystal pulled and pushed, after relaxing it in the chosen functional. Grüneisen's relation gives the expansion, at the volume of 0 K. Further anharmonicity and magnetic disorder are left out. For 50 simple crystals at 300 K, PBEsol and r²SCAN were typically 5–10% off measurement, and one time in ten a quarter off (Adachi, 2009; Corruccini and Gniewek, 1961; others). The DFT code gives the forces and stresses. Our own scripts take the compliance and the phonons by finite differences, and sum over the modes. Learned potentials, on structures that they relaxed, usually guide the choice of wavevectors and swelling.", "caveats": ["Learned potentials only chose its wavevectors and screened its stability.", "Here the full approximation takes each frequency as a straight line in the strain. In our test on seven cubic crystals, a fifth to a third of its rise over the first-order value came from that simplification.", "This first-order formula was chosen here over the full quasi-harmonic one because it matched measured expansions better, and this crystal may have been among those compared."]}, "caution": "Some of these results are doubtful; see the notes after them.", "structure": {"cell": {"a": 6.012}, "sites": [["Cs", "4a", 0, 0, 0], ["F", "4b", 0.5, 0.5, 0.5]], "relaxed_in": "r²SCAN", "starting_structure": "a measured one from the Crystallography Open Database"}, "values": {"mean_linear_thermal_expansion_at_300_K_by_PBEsol_in_10⁻⁶/K": 37.9, "mean_linear_thermal_expansion_from_300_to_1000_K_by_PBEsol_in_10⁻⁶/K": null, "mean_Grüneisen_parameter_at_300_K_by_PBEsol": 1.84, "thermal_pressure_coefficient_at_300_K_by_PBEsol_in_MPa/K": 2.79, "Reuss_bulk_modulus_at_300_K_by_PBEsol_in_GPa": "21.5 (and 25.5 at 0 K without vibrations)", "heat_capacity_at_constant_pressure_at_300_K_by_PBEsol_in_J/(K·mol_of_atoms)": 25.9, "volume_at_300_K_with_vibrations_by_PBEsol_in_Å³_per_atom": "27.37 (and 26.41 without them)", "mean_linear_thermal_expansion_at_300_K_in_the_full_quasi-harmonic_approximation_by_PBEsol_in_10⁻⁶/K": null, "share_of_the_positive_part_of_the_expansion_at_300_K_that_modes_with_a_negative_Grüneisen_parameter_cancel_by_PBEsol_in_%": 3}, "notes_on_the_results": {"notes": ["Thermal expansion, quasi-harmonic to first order, in the DFT code with PBEsol, after relaxing the crystal again in that method, to 26.41 Å³ per atom. The phonons are frozen waves at 12 special wavevectors, in supercells of up to 12 atoms, with the crystal pulled and pushed by up to 0.8%. The wavevectors were chosen by the learned potentials PET-OMAD and PET-MAD, which give 39.6 and 28.9 × 10⁻⁶/K for the mean coefficient, on structures that the potentials relaxed and DFT didn't. In our tests such a set typically missed a denser one's mean coefficient by 1%, and one time in ten by 4%.", "At 300 K the mean linear coefficient is 37.9 × 10⁻⁶/K. The mean coefficient is 31.2 at 100 K, 36.7 at 200 K, 38.3 at 400 K and 38.5 at 500 K. By 700 K its mean length has changed by over 1.7%, beyond which this first-order theory isn't trusted. At face value, and if the crystal stays solid, it gives 38.7 at 700 K, 38.8 at 1000 K, 38.9 at 1300 K and an average of 38.6 from 300 to 1000 K, which isn't counted as a result. The modes and the stiffness are kept as at 0 K, so a real crystal's coefficient usually rises further when hot.", "At 300 K the coefficient is the mean Grüneisen parameter, 1.84, times the heat capacity, 1.52 J/(K cm³), over three times the bulk modulus, 24.5 GPa by Reuss's bound, all at the volume that zero-point motion gives at 0 K. The first two multiply to the thermal pressure coefficient, by which the pressure rises at fixed volume: 2.79 MPa/K. The full quasi-harmonic approximation, which lets the crystal soften as it swells, gives 54.1 × 10⁻⁶/K, which differs by over 15%, and so isn't counted as a result. In our test on alkali halides it was, in PBEsol, 30 to 60% above measurement, and in r²SCAN 10 to 25%, while the first-order value was within 10% in both. Here the full approximation takes each frequency as a straight line in the strain. In our test on seven cubic crystals, a fifth to a third of its rise over the first-order value came from that simplification.", "The lower half of the modes, at 54 cm⁻¹ on average and with 96% of their kinetic energy on Cs, have a Grüneisen parameter of 1.23, and add 12.9 × 10⁻⁶/K to the mean coefficient. For the upper half (146 cm⁻¹, 96% on F) those are 2.47 and 25.0. In our test, a finer set of wavevectors typically moved such a parameter by under 0.1, but by up to 0.4, and a frequency by up to 6%. Modes with a negative Grüneisen parameter cancel 3% of what the rest adds.", "Zero-point motion changes the static crystal's volume by +0.91%, and warming to 300 K by a further +2.71%, which makes 27.37 Å³ per atom. That takes the bulk modulus from the static crystal's 25.5 GPa to 21.5. The heat capacity at 300 K is 24.4 J/(K·mol of atoms) at constant volume, and 25.9 at constant pressure.", "The calculated modes' frequencies follow, in cm⁻¹ at the volume of 0 K, with each one's Grüneisen parameter under an even pressure in brackets. At q = (1/6, 1/6, 1/6), which stands for 3.7% of the zone: 2 × 25 (2.60), 42 (1.44), 2 × 118 (3.22), 228 (1.23). At L, which stands for 1.9% of the zone: 2 × 45 (2.95), 89 (1.37), 2 × 135 (2.68), 218 (1.27). At q = (1/3, 0, 0), which stands for 3.7% of the zone: 2 × 22 (−1.06), 52 (2.82), 2 × 114 (3.39), 214 (1.22). At q = (1/2, 1/6, 1/6), which stands for 11.1% of the zone: 36 (0.73), 42 (1.67), 69 (1.90), 121 (3.14), 125 (2.98), 202 (1.28). At q = (2/3, 1/3, 1/3), which stands for 14.8% of the zone: 45 (2.12), 52 (2.34), 82 (1.14), 130 (2.79), 132 (2.70), 198 (1.37). At q = (1/2, 1/2, 1/6), which stands for 11.1% of the zone: 45 (2.98), 49 (0.96), 80 (1.47), 126 (2.91), 134 (2.69), 204 (1.34). At q = (1/3, 1/3, 0), which stands for 7.4% of the zone: 34 (−0.76), 37 (3.45), 64 (1.89), 117 (3.28), 127 (2.87), 217 (1.26). At q = (5/6, 1/6, 1/6), which stands for 11.1% of the zone: 44 (0.05), 54 (0.74), 73 (0.77), 121 (3.11), 126 (2.80), 149 (1.86). At X, which stands for 1.9% of the zone: 2 × 41 (−1.53), 73 (0.07), 2 × 116 (3.32), 126 (2.39). At q = (2/3, 1/3, 0), which stands for 14.8% of the zone: 47 (−0.70), 48 (2.36), 75 (1.58), 120 (3.12), 130 (2.75), 181 (1.46). At q = (5/6, 1/2, 1/6), which stands for 11.1% of the zone: 51 (1.58), 59 (0.83), 73 (0.86), 126 (2.79), 128 (2.76), 172 (1.68). At q = (1, 1/3, 0), which stands for 7.4% of the zone: 52 (−0.77), 57 (1.70), 67 (−0.12), 120 (3.07), 125 (2.60), 148 (2.22). Here q is in the reciprocal axes of the conventional cell.", "In DFT the crystal is stable at the wavevectors that were calculated, near the volume that zero-point motion gives it, and hasn't been tested elsewhere. It is stable throughout the zone in the learned potentials PET-OMAD, PET-MAD and PET-OMat, on structures that the potentials relaxed and DFT didn't. Left out are defects, melting and other changes of phase, and any anharmonicity beyond the modes' shift with strain."], "on_the_method": {"caveats": ["The wavevectors were chosen by the learned potentials PET-OMAD and PET-MAD, which give 39.6 and 28.9 × 10⁻⁶/K for the mean coefficient, on structures that the potentials relaxed and DFT didn't. In our tests such a set typically missed a denser one's mean coefficient by 1%, and one time in ten by 4%.", "The full quasi-harmonic approximation, which lets the crystal soften as it swells and here, as a simplification, takes each frequency as a straight line in the strain, gives 54.1 × 10⁻⁶/K, which differs by over 15%, and so isn't counted as a result. In our test on alkali halides it was, in PBEsol, 30 to 60% above measurement, and in r²SCAN 10 to 25%, while the first-order value was within 10% in both.", "For the upper half (146 cm⁻¹, 96% on F) those are 2.47 and 25.0. In our test, a finer set of wavevectors typically moved such a parameter by under 0.1, but by up to 0.4, and a frequency by up to 6%."]}}, "run_times": {"this_calculation": ["PBEsol single point, 46 runs: from 1 s (2 atoms, 6×6×6 k-mesh) to 27 s (12 atoms, 36 k-points) on 4 vCPUs, summing to 5.3 min.", "PBEsol relaxation (2 atoms, 6×6×6 k-mesh, 4 steps): 11 s on 4 vCPUs (Intel Xeon).", "The learned potential PET-OMAD, relaxation, and quasi-harmonic phonons in supercells (2-atom unit cell): 38 s on 4 vCPUs (AMD EPYC).", "The learned potential PET-MAD, relaxation, and quasi-harmonic phonons in supercells (2-atom unit cell): 41 s on 4 vCPUs (AMD EPYC).", "The learned potential PET-OMat, relaxation, and quasi-harmonic phonons in supercells (2-atom unit cell): 37 s on 4 vCPUs (AMD EPYC).", "Together these used 30 vCPU-minutes."]}}